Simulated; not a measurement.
{"material": "monolayer InSe on PdTe₂", "family": "contacts to monolayer semiconductors", "design": {"channel": "InSe", "contact": "PdTe2", "face": null}, "system": "monolayer InSe on PdTe₂", "channel": "InSe", "contact": "PdTe₂", "contact_structure": "1T", "contact_face": "(0001)", "method": "One unstrained sheet on a slab of the contact, relaxed in r²SCAN+rVV10 by our DFT code, with 0.1 eV of Gaussian smearing, from a structure that the learned potential PET-MAD had chosen and relaxed. The free sheet's HSE06 band edges, with spin–orbit shifts from r²SCAN in VASP, are placed by the electrostatic potential at the sheet's innermost atoms. The values are the cells' weighted mean.", "check_against_measurements": {"summary": "Against published spectra of 18 monolayers on clean conductors (such as those of Bruix et al.), hole barriers were 0.20 eV off (root mean square, and 0.64 at worst), and the change from one channel to another 0.13 eV off, while three monolayer transistors' electron barriers (Xing et al. and Liu et al.) were 0.16 to 0.63 eV under the calculated ones. The change from one contact to another is much less sure: in those spectra it was 0.23 eV off, no better than predicting no change (0.20), and in devices, mostly of thicker flakes that were calculated as one sheet, it was 0.34 eV off against 0.42, a gain that rests on one laboratory's series, with only 5 of 14 large calculated changes measured at half their size or more. One more measured contact gave no result, as its relaxation didn't settle. A later comparison, with one spectrum each of MoSSe, WSSe, PtTe₂, phosphorene, arsenene and PbI₂ (such as that of Sakano et al.), was worse: their hole barriers were 0.38 eV off (0.73 for phosphorene), and a change of channel 0.41 eV, against 0.73 for predicting none. Beyond those, only the dichalcogenides of Mo and W, PtSe₂, InSe and GaSe were compared. The other properties, the metallic compounds and most of the other contacts weren't.", "properties": {"electron barrier": {"bar": "missed, with an error of 0.23 eV in a change of contact in spectra, against 0.20 for predicting no change, though it met the bar in devices and, over all the spectra, for a change of channel", "least_change_taken_as_resolved": "0.45 eV"}, "hole barrier": {"bar": "missed, with an error of 0.23 eV in a change of contact in spectra, against 0.20 for predicting no change, though it met the bar in devices and, over all the spectra, for a change of channel", "least_change_taken_as_resolved": "0.45 eV"}}, "failed": {"a barrier's change between two contacts, against spectra": "an error in a change of 0.23 eV, against a bar of 0.40 and 0.20 for predicting no change, though it beat that against devices"}}, "limits": "This is an ideal, clean and static contact to an undoped sheet, unlike a metal that is evaporated straight onto one. The free sheet's edges are moved rigidly, which leaves out the contact's screening of the gap and the mixing of their states. Barriers read from transistors can be far lower. Only pure Fe, Co and Ni have spin, and no charge density wave is looked for, though a contact's free top layer can relax into one. The sheet can shift one thin slab's work function by up to about 0.3 eV.", "definitions": "The electron barrier is the sheet's conduction edge less the Fermi level, and the hole barrier the Fermi level less its valence edge. The spacing is between the two facing planes of atoms. The work of separation parts the two without letting either relax.", "free_sheet": {"structure": "GaSe type", "lattice_A": [4.007, 4.007], "ionisation_energy_eV": 6.473, "electron_affinity_eV": 4.061}, "values": {"electron_barrier_eV": 0.665, "hole_barrier_eV": 1.747, "work_function_of_slab_underside_eV": 4.792, "vacuum_level_change_on_adding_sheet_eV": -0.042, "rigid_work_of_separation_J_per_m2": 0.287, "spacing_between_outer_planes_A": 3.181}, "cells": [{"contact_thickness": "2 layers", "contact_strains": [-0.0106, -0.0106], "area_A2": 13.91, "weight": 0.738, "values": {"electron_barrier_eV": 0.682, "hole_barrier_eV": 1.73, "work_function_of_slab_underside_eV": 4.792, "vacuum_level_change_on_adding_sheet_eV": -0.024, "rigid_work_of_separation_J_per_m2": 0.304, "spacing_between_outer_planes_A": 3.104}, "largest_force_eV_per_A": 0.004, "structure_from_learned_potential": {"cell_A": [[4.007, 0.0, 0.0], [-2.004, 3.47, 0.0], [0.0, 0.0, 30.707]], "symbols": ["In", "In", "Se", "Se", "Te", "Pd", "Te", "Te", "Pd", "Te"], "positions_A": [[2.032, -1.153, 22.424], [2.037, -1.169, 19.621], [2.032, 1.161, 23.707], [2.037, 1.146, 18.328], [0.011, -0.007, 15.224], [2.016, 1.149, 13.826], [0.012, 2.308, 12.454], [0.0, 0.0, 9.778], [2.004, 1.157, 8.406], [0.0, 2.314, 7.0]]}, "structure_after_dft": {"cell_A": [[4.007, 0.0, 0.0], [-2.004, 3.47, 0.0], [0.0, 0.0, 30.707]], "symbols": ["In", "In", "Se", "Se", "Te", "Pd", "Te", "Te", "Pd", "Te"], "positions_A": [[2.026, -1.162, 22.353], [2.025, -1.162, 19.565], [2.026, 1.152, 23.628], [2.024, 1.152, 18.284], [0.007, -0.002, 15.18], [2.011, 1.155, 13.781], [0.007, 2.312, 12.42], [0.0, 0.0, 9.891], [2.004, 1.157, 8.532], [0.0, 2.314, 7.128]]}}, {"contact_thickness": "2 layers", "contact_strains": [0.0298, 0.0298], "area_A2": 180.78, "weight": 0.262, "values": {"electron_barrier_eV": 0.616, "hole_barrier_eV": 1.796, "work_function_of_slab_underside_eV": 4.793, "vacuum_level_change_on_adding_sheet_eV": -0.092, "rigid_work_of_separation_J_per_m2": 0.238, "spacing_between_outer_planes_A": 3.397}, "largest_force_eV_per_A": 0.036, "structure_from_learned_potential": {"cell_A": [[-4.007, 13.881, 0.0], [-10.018, -10.411, 0.0], [0.0, 0.0, 30.391]], "symbols": ["In", "In", "Se", "Se", "In", "In", "Se", "Se", "In", "In", "Se", "Se", "In", "In", "Se", "Se", "In", "In", "Se", "Se", "In", "In", "Se", "Se", "In", "In", "Se", "Se", "In", "In", "Se", "Se", "In", "In", "Se", "Se", "In", "In", "Se", "Se", "In", "In", "Se", "Se", "In", "In", "Se", "Se", "In", "In", "Se", "Se", "Te", "Te", "Te", "Te", "Te", "Te", "Te", "Te", "Te", "Te", "Te", "Te", "Pd", "Pd", "Pd", "Pd", "Pd", "Pd", "Pd", "Pd", "Pd", "Pd", "Pd", "Pd", "Te", "Te", "Te", "Te", "Te", "Te", "Te", "Te", "Te", "Te", "Te", "Te", "Te", "Te", "Te", "Te", "Te", "Te", "Te", "Te", "Te", "Te", "Te", "Te", "Pd", "Pd", "Pd", "Pd", "Pd", "Pd", "Pd", "Pd", "Pd", "Pd", "Pd", "Pd", "Te", "Te", "Te", "Te", "Te", "Te", "Te", "Te", "Te", "Te", "Te", "Te"], "positions_A": [[-12.69, 1.372, 22.132], [-12.669, 1.376, 19.34], [-12.689, 3.701, 23.376], [-12.652, 3.662, 17.999], [-14.696, 4.832, 22.07], [-14.688, 4.814, 19.261], [-14.706, 7.14, 23.362], [-14.722, 7.129, 17.968], [-16.716, 8.288, 22.084], [-16.729, 8.262, 19.281], [-16.725, 10.596, 23.387], [-16.744, 10.62, 18.064], [-10.68, 4.837, 22.077], [-10.649, 4.831, 19.269], [-10.691, 7.143, 23.369], [-10.692, 7.129, 17.942], [-12.696, 8.283, 22.077], [-12.702, 8.244, 19.269], [-12.681, 10.587, 23.383], [-12.731, 10.572, 18.009], [-14.7, 11.752, 22.142], [-14.706, 11.721, 19.35], [-14.684, 14.084, 23.391], [-14.68, 14.046, 18.087], [-8.7, 8.301, 22.068], [-8.713, 8.308, 19.258], [-8.688, 10.608, 23.363], [-8.692, 10.621, 17.965], [-10.695, 11.756, 22.08], [-10.706, 11.74, 19.273], [-10.671, 14.071, 23.361], [-10.69, 14.042, 17.967], [-12.679, 15.239, 22.102], [-12.645, 15.228, 19.302], [-12.691, 17.558, 23.369], [-12.667, 17.528, 17.978], [-4.703, 8.307, 22.126], [-4.721, 8.322, 19.33], [-4.695, 10.632, 23.386], [-4.66, 10.645, 18.053], [-6.695, 11.781, 22.082], [-6.708, 11.798, 19.277], [-6.688, 14.099, 23.353], [-6.666, 14.088, 17.945], [-8.689, 15.237, 22.046], [-8.683, 15.229, 19.233], [-8.706, 17.54, 23.353], [-8.706, 17.553, 17.948], [-10.698, 18.717, 22.07], [-10.683, 18.725, 19.261], [-10.721, 21.019, 23.376], [-10.7, 21.056, 17.981], [-0.039, -0.012, 14.691], [-1.96, 6.927, 14.665], [-2.986, 2.876, 14.696], [-4.018, -1.144, 14.698], [-4.991, -5.205, 14.737], [-5.014, 9.804, 14.669], [-5.974, 5.754, 14.705], [-6.995, 1.769, 14.691], [-7.984, -2.264, 14.693], [-9.003, -6.355, 14.722], [-10.031, 4.634, 14.726], [-11.03, 0.605, 14.654], [-2.345, 0.572, 13.376], [-4.324, 7.504, 13.39], [-5.319, 3.475, 13.381], [-6.339, -0.551, 13.381], [-7.334, -4.618, 13.434], [-7.359, 10.409, 13.404], [-8.338, 6.365, 13.438], [-9.344, 2.341, 13.395], [-10.333, -1.721, 13.386], [-11.327, -5.798, 13.391], [-12.357, 5.204, 13.423], [-13.373, 1.155, 13.378], [-5.697, 12.14, 12.091], [-3.64, 5.198, 12.092], [-4.667, 1.17, 12.076], [-5.684, -2.878, 12.117], [-10.677, 6.945, 12.154], [-6.673, 8.095, 12.127], [-7.661, 4.072, 12.115], [-8.673, 0.033, 12.095], [-9.661, -4.046, 12.118], [-10.676, -8.112, 12.103], [-11.691, 2.902, 12.111], [-12.68, -1.158, 12.095], [0.0, 0.0, 9.595], [-2.004, 6.941, 9.595], [-3.005, 2.892, 9.595], [-4.007, -1.157, 9.595], [-5.009, -5.205, 9.595], [-5.009, 9.832, 9.595], [-6.011, 5.784, 9.595], [-7.012, 1.735, 9.595], [-8.014, -2.314, 9.595], [-9.016, -6.362, 9.595], [-10.018, 4.627, 9.595], [-11.02, 0.578, 9.595], [-2.338, 0.578, 8.306], [-4.341, 7.519, 8.306], [-5.343, 3.47, 8.306], [-6.345, -0.578, 8.306], [-7.346, -4.627, 8.306], [-7.346, 10.411, 8.306], [-8.348, 6.362, 8.306], [-9.35, 2.314, 8.306], [-10.352, -1.735, 8.306], [-11.354, -5.784, 8.306], [-12.355, 5.205, 8.306], [-13.357, 1.157, 8.306], [-5.677, 12.146, 7.0], [-3.673, 5.205, 7.0], [-4.675, 1.157, 7.0], [-5.677, -2.892, 7.0], [-10.686, 6.941, 7.0], [-6.679, 8.097, 7.0], [-7.68, 4.049, 7.0], [-8.682, 0.0, 7.0], [-9.684, -4.049, 7.0], [-10.686, -8.097, 7.0], [-11.688, 2.892, 7.0], [-12.689, -1.157, 7.0]]}, "structure_after_dft": {"cell_A": [[-4.007, 13.881, 0.0], [-10.018, -10.411, 0.0], [0.0, 0.0, 30.391]], "symbols": ["In", "In", "Se", "Se", "In", "In", "Se", "Se", "In", "In", "Se", "Se", "In", "In", "Se", "Se", "In", "In", "Se", "Se", "In", "In", "Se", "Se", "In", "In", "Se", "Se", "In", "In", "Se", "Se", "In", "In", "Se", "Se", "In", "In", "Se", "Se", "In", "In", "Se", "Se", "In", "In", "Se", "Se", "In", "In", "Se", "Se", "Te", "Te", "Te", "Te", "Te", "Te", "Te", "Te", "Te", "Te", "Te", "Te", "Pd", "Pd", "Pd", "Pd", "Pd", "Pd", "Pd", "Pd", "Pd", "Pd", "Pd", "Pd", "Te", "Te", "Te", "Te", "Te", "Te", "Te", "Te", "Te", "Te", "Te", "Te", "Te", "Te", "Te", "Te", "Te", "Te", "Te", "Te", "Te", "Te", "Te", "Te", "Pd", "Pd", "Pd", "Pd", "Pd", "Pd", "Pd", "Pd", "Pd", "Pd", "Pd", "Pd", "Te", "Te", "Te", "Te", "Te", "Te", "Te", "Te", "Te", "Te", "Te", "Te"], "positions_A": [[-12.684, 1.362, 22.126], [-12.674, 1.372, 19.347], [-12.689, 3.693, 23.362], [-12.661, 3.661, 18.022], [-14.692, 4.823, 22.058], [-14.693, 4.82, 19.268], [-14.71, 7.13, 23.347], [-14.722, 7.135, 17.991], [-16.715, 8.286, 22.074], [-16.727, 8.275, 19.287], [-16.725, 10.59, 23.375], [-16.738, 10.625, 18.072], [-10.678, 4.829, 22.074], [-10.663, 4.831, 19.286], [-10.691, 7.135, 23.361], [-10.698, 7.131, 17.979], [-12.697, 8.274, 22.076], [-12.706, 8.255, 19.288], [-12.684, 10.582, 23.368], [-12.728, 10.577, 18.036], [-14.704, 11.748, 22.132], [-14.707, 11.734, 19.354], [-14.683, 14.075, 23.385], [-14.688, 14.052, 18.09], [-8.702, 8.296, 22.066], [-8.713, 8.308, 19.275], [-8.688, 10.604, 23.351], [-8.691, 10.617, 17.986], [-10.696, 11.747, 22.072], [-10.7, 11.743, 19.284], [-10.669, 14.064, 23.342], [-10.698, 14.046, 17.993], [-12.682, 15.23, 22.095], [-12.662, 15.229, 19.311], [-12.688, 17.55, 23.357], [-12.68, 17.528, 18.002], [-4.701, 8.304, 22.116], [-4.717, 8.317, 19.336], [-4.694, 10.627, 23.373], [-4.662, 10.639, 18.067], [-6.694, 11.773, 22.073], [-6.705, 11.792, 19.286], [-6.688, 14.093, 23.332], [-6.671, 14.086, 17.969], [-8.689, 15.231, 22.034], [-8.687, 15.234, 19.24], [-8.705, 17.533, 23.334], [-8.71, 17.559, 17.973], [-10.698, 18.713, 22.063], [-10.694, 18.72, 19.274], [-10.719, 21.014, 23.361], [-10.704, 21.05, 18.009], [-0.039, -0.005, 14.614], [-1.967, 6.932, 14.582], [-2.99, 2.879, 14.634], [-4.017, -1.144, 14.634], [-4.998, -5.204, 14.65], [-5.017, 9.806, 14.588], [-5.982, 5.759, 14.628], [-7.001, 1.766, 14.627], [-7.992, -2.269, 14.612], [-9.005, -6.354, 14.638], [-10.032, 4.637, 14.638], [-11.034, 0.602, 14.571], [-2.348, 0.578, 13.312], [-4.331, 7.505, 13.31], [-5.325, 3.47, 13.318], [-6.336, -0.555, 13.317], [-7.337, -4.619, 13.346], [-7.358, 10.415, 13.329], [-8.34, 6.365, 13.35], [-9.342, 2.336, 13.321], [-10.337, -1.724, 13.304], [-11.338, -5.798, 13.319], [-12.36, 5.208, 13.338], [-13.373, 1.161, 13.304], [-5.702, 12.149, 12.019], [-3.652, 5.188, 12.019], [-4.67, 1.167, 12.006], [-5.682, -2.875, 12.039], [-10.68, 6.943, 12.066], [-6.679, 8.098, 12.046], [-7.659, 4.063, 12.038], [-8.666, 0.028, 12.022], [-9.669, -4.054, 12.038], [-10.686, -8.112, 12.025], [-11.689, 2.902, 12.035], [-12.687, -1.157, 12.021], [0.0, 0.0, 9.661], [-2.004, 6.941, 9.661], [-3.005, 2.892, 9.661], [-4.007, -1.157, 9.661], [-5.009, -5.205, 9.661], [-5.009, 9.832, 9.661], [-6.011, 5.784, 9.661], [-7.012, 1.735, 9.661], [-8.014, -2.314, 9.661], [-9.016, -6.362, 9.661], [-10.018, 4.627, 9.661], [-11.02, 0.578, 9.661], [-2.338, 0.578, 8.375], [-4.341, 7.519, 8.375], [-5.343, 3.47, 8.375], [-6.345, -0.578, 8.375], [-7.346, -4.627, 8.375], [-7.346, 10.411, 8.375], [-8.348, 6.362, 8.375], [-9.35, 2.314, 8.375], [-10.352, -1.735, 8.375], [-11.354, -5.784, 8.375], [-12.355, 5.205, 8.375], [-13.357, 1.157, 8.375], [-5.677, 12.146, 7.072], [-3.673, 5.205, 7.072], [-4.675, 1.157, 7.072], [-5.677, -2.892, 7.072], [-10.686, 6.941, 7.072], [-6.679, 8.097, 7.072], [-7.68, 4.049, 7.072], [-8.682, 0.0, 7.072], [-9.684, -4.049, 7.072], [-10.686, -8.097, 7.072], [-11.688, 2.892, 7.072], [-12.689, -1.157, 7.072]]}}], "run_times": ["starting structure from the learned potential PET-MAD, 2 runs (10 to 124 atoms): 15 to 36 s each on 16 vCPUs (AMD EPYC, Intel Xeon).", "r²SCAN+rVV10 relaxation in our DFT code (10 atoms): 79 s on 16 vCPUs (AMD EPYC).", "r²SCAN+rVV10 single point in our DFT code (10 atoms): 23 s on 16 vCPUs (AMD EPYC).", "r²SCAN+rVV10 single points on the whole and its two parts in our DFT code (10 atoms): 24 s on 16 vCPUs (AMD EPYC).", "r²SCAN+rVV10 relaxation in our DFT code (124 atoms): 919 s on 60 vCPUs (Intel Xeon).", "r²SCAN+rVV10 single point in our DFT code (124 atoms): 317 s on 60 vCPUs (Intel Xeon).", "r²SCAN+rVV10 single points on the whole and its two parts in our DFT code (124 atoms): 344 s on 60 vCPUs (Intel Xeon)."]}